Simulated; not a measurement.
{"formula": "YRhSn3", "space_group": "I4mm", "property": "Mössbauer parameters", "of": {"nucleus": "119Sn"}, "method": {"name": "r²SCAN", "program": "dft", "known_error": "In our tests its isomer shifts missed 27 measured ones by 0.12 mm/s on average, and its splittings were typically a quarter off, and too large for tin(II)."}, "notes": ["The parameters are for atoms at rest. Velocities are for the γ ray of 23.87 keV. The splitting has the sign of eQVzz, for the excited level's tabulated quadrupole moment Q of −132 mb (Stone, IAEA, INDC(NDS)-0833, 2021). A site's number counts its element's sites in the structure's order.", "The isomer shift is against CaSnO₃ or SnO₂, from the density at the nucleus by a straight line that is fitted to the measured shifts of 27 sites. How well it ranks similar crystals hasn't been tested.", "Spin–orbit coupling is left out, which can move the gradients at and beside Sn. In our tests it moved some heavy elements' by next to nothing, and Bi's in Bi₂Se₃ by over half."], "values": {"sites": {"Sn1": {"isomer_shift_mm_per_s": 1.98, "quadrupole_splitting_mm_per_s": 1.15, "Vzz_1e21_V_per_m2": -13.8, "asymmetry": 0, "Vzz_axis": "along c (towards a neighbouring Rh)"}, "Sn2": {"isomer_shift_mm_per_s": 2.05, "quadrupole_splitting_mm_per_s": -1.98, "Vzz_1e21_V_per_m2": 22.5, "asymmetry": 0.6, "Vzz_axis": "at right angles to c"}}, "mean_isomer_shift_mm_per_s": 2.03}, "structure": {"cell": {"a": 4.714, "c": 10.949}, "sites": [["Y", "2a", 0, 0, 0], ["Rh", "2a", 0, 0, 0.3242], ["Sn", "2a", 0, 0, 0.5529], ["Sn", "4b", 0, 0.5, 0.23]], "relaxed_in": "r²SCAN", "starting_structure": "a guess, made by putting other elements into a structure that a learned potential had relaxed, and scaling its cell"}, "ground_state": {"method": "r²SCAN", "program": "dft", "energy_above_hull_meV_per_atom": 171, "magnetic_order": "none"}, "notes_on_the_results": {"notes": ["By Löwdin's projections, Sn1's valence shell holds 1.41 s and 2.86 p electrons, of which the p orbital along the axis of Vzz holds 0.99 electrons, and the two across it 0.94 each on average; Sn2's valence shell holds 1.43 s and 2.63 p electrons, of which the p orbital along the axis of Vzz holds 0.72 electrons, and the two across it 0.95 each on average. These counts move charge from anions to cations, so they compare only between sites with like neighbours, and to about 0.03 electron. In our tests such counts followed large changes of a gradient, but not always those of about 10%. In a few test crystals an s electron was worth about +3.6 mm/s of shift, and a p electron −0.4."]}, "run_times": {"this_property": ["r²SCAN single point with electric field gradients (5 atoms, 3,888 k-points): 7 s on 16 vCPUs (AMD EPYC).", "r²SCAN single point with electric field gradients (5 atoms, 1,600 k-points): 16 s on 4 vCPUs (AMD EPYC).", "r²SCAN single point (5 atoms, 864 k-points): 13 s on 4 vCPUs (AMD EPYC).", "Together these used 3.8 vCPU-minutes."]}}